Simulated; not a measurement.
{"formula": "Ni2TiAl", "space_group": "Fm-3m", "property": "relaxed structure and ground state", "method": {"name": "revPBE", "program": "dft", "in_general": "The crystal is relaxed with density functional theory in a plane-wave PAW code, using revPBE, a GGA functional, with spin. DFT starts from a learned potential's guess (PET-MAD or PET-OMat) where that lies near the starting structure, and from the starting structure too where the guess goes far. A few collinear magnetic orders are tried wherever a moment survives, and the relaxation keeps the starting symmetry unless such an order lowers it. All this is at 0 K, for perfectly ordered crystals, without zero-point energy, spin–orbit coupling, a Hubbard U or long-range dispersion forces."}, "structure": {"cell": {"a": 5.934}, "sites": [["Ni", "8c", 0.25, 0.25, 0.25], ["Ti", "4a", 0, 0, 0], ["Al", "4b", 0.5, 0.5, 0.5]], "relaxed_in": "revPBE", "starting_structure": "a calculated one from the Materials Project", "before_relaxation": {"space_group": "Fm-3m", "cell": {"a": 5.845}, "sites": [["Ni", "8c", 0.25, 0.25, 0.25], ["Ti", "4a", 0, 0, 0], ["Al", "4b", 0.5, 0.5, 0.5]]}}, "values": {"volume_Å3_per_atom": 13.06, "density_g_per_cm3": 6.11, "formation_energy_eV_per_atom": -0.614, "band_gap_eV": 0.0, "magnetic_order": "none"}, "notes_on_the_results": {"notes": ["Relaxed Ni₂TiAl: space group Fm-3m, 4 atoms in the primitive cell, 13.06 Å³ per atom, 6.11 g/cm³", "Neighbours: Ni has 4 Ti at 2.57 Å, 4 Al at 2.57 Å and 6 Ni at 2.97 Å. Ti has 8 Ni at 2.57 Å and 6 Al at 2.97 Å. Al has 8 Ni at 2.57 Å and 6 Ti at 2.97 Å.", "Formation energy: −0.614 eV per atom, from ferromagnetic fcc Ni (space group Fm-3m), hcp Ti (space group P6_3/mmc) and fcc Al (space group Fm-3m).", "Magnetism: no moments. No lower state came from starting with parallel or opposed spins.", "Band gap (revPBE): none, so it is a metal. The density of states at the Fermi level, averaged over about 0.1 eV, is 0.92 per eV per atom."]}, "run_times": {"this_calculation": ["revPBE single point, 16 runs: from 3 s (4 atoms, 9×9×9 k-mesh, spin-polarised, light settings) to 12 s (8 atoms, 432 k-points, spin-polarised, light settings) on 4 vCPUs, summing to 1.7 min.", "revPBE relaxation, 2 runs (4 atoms): 7 s (16×16×16 k-mesh, 4 steps) and 10 s (9×9×9 k-mesh, 6 steps) on 4 vCPUs.", "revPBE single point with band energies (4 atoms, 1,024 k-points, bands at 145 k-points): 6 s on 4 vCPUs (Intel Xeon).", "Together these used 8.3 vCPU-minutes."]}}